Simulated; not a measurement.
{"material": "amorphous Hf₂Si₂O₅N₂", "defect": "interstitial Na", "method": "These results are calculated by density functional theory, in the hybrid HSE06 unless a key names another functional. The film is modelled by 6 periodic cells, with no surface, which were chosen from 12 for a low energy, a wide gap and few dangling bonds. First the learned potential PET-MAD-S 1.6 quenched them from the melt at about 70 K/ps, with springs to keep hot anions from pairing. r²SCAN then aged each by keeping whichever of over 100 local disturbances lowered it, and r²SCAN+rVV10 relaxed it to zero stress. Plain r²SCAN then relaxed its atoms once more. Each site is a random hollow of a cell. The film only relaxes about the defect, and isn't melted or annealed with it, so an impurity that was there during growth may be bonded otherwise. The search can move the defect by a bond or more, and to another place at each charge. Our plane-wave PAW DFT code relaxed each charge at fixed volume and spin, first in r²SCAN (500 eV) from distorted starts and from the neighbouring charges' structures, and then in HSE06 (450 eV) from the best of those, at Γ. Spin–orbit coupling and zero-point motion are left out. Charged cells have Kumagai and Oba's correction, and vertical levels that of Gake et al., both in our own code, with the film's dielectric constants from perturbation theory in r²SCAN, at Γ in one to three of its cells.", "known_error": "In our tests, mostly on vacancies, H and main-group guests in oxides and nitrides, a site's thermodynamic level in HSE06 moved by 0.05 eV in VASP at the same structures (root mean square), by 0.2 in a cell four times as large, and by 0.2 with 60% more starts, which moved a mean of six sites by 0.1. Most hardly moved, and a few by 1 eV or more. Those starts moved HSE06's vertical levels by 0.4 eV, and formation energies in both HSE06 and r²SCAN by 0.2, apart from two sites in Si₃N₄. Where we compared them, HSE06's gaps of such cells lay from about 1.5 eV under measured ones (SiO₂ and AlN) to about 1 over (Nb₂O₅), so whether a level near an edge is in a real film's gap isn't settled.", "check_against_measurements": "We found no measured level of an identified defect in an amorphous nitride. In HSE06, eleven vertical levels in amorphous oxides were 0.9 eV from measured absorption, photoemission and detrapping energies (root mean square), which misses our bar of 0.6, though an absorption also has the attraction that these leave out. The error in a change was 1.2 eV, against 2.1 for predicting none. HSE06's thermodynamic levels in two silicate glasses failed against redox potentials in melts: under 80% of pairs were in order, and changes were worse than predicting none. A melt compensates each charge and these cells don't, and the errors follow the defect's charge, by about 1 eV for each unit.", "definitions": "A level is the Fermi level at which two relaxed charges are equal in energy, whatever barrier lies between them. A vertical level keeps the atoms of its first charge, and has no attraction between electron and hole. Each method's edges are its own highest filled and lowest empty levels of the same cell with nothing added. They can be tail states, and they and the film's own traps can lie on the miscoordinated atoms that a fast quench leaves. U is the level at which a charge gains an electron less that at which it loses one. It is given only at sites where every carrier is on or beside the defect, and the spin on the Na changes in both steps with no bond between anions made or broken, so its mean needn't be the difference of the mean levels. A carrier counts as spread if under about half of it lies in a sphere of 15 atoms' volume. So small a cell can't hold a shallow, hydrogen-like state. A state with no unpaired electron is spin-restricted. Each method has its own state of each charge, which is the lowest that it found, except that one with a spread carrier has to be 0.7 eV lower to count, and one with a carrier trapped elsewhere 0.5 eV. Charges that weren't tried can be lower, as the film itself can trap further carriers. A bond is any contact within 0.45 Å of the covalent radii's sum that no third atom bridges at over 80°. Formation energies have the Fermi level at the method's own valence edge, and exchange atoms with bcc Na. They leave out what the glass itself gained, where undoing the defect shows a gain. If the Na held all the change, its formal valence would be the charge. An atom's spin or share is that in its Voronoi cell.", "charges_tried": ["+1", "0"], "site": "2 of 6", "place_angstrom": [7.46, 1.8, 0.41], "the_host_cells_atoms_by_number_of_bonds_in_r2scan": {"Hf": {"5": 5, "6": 8, "7": 7}, "N": {"3": 13, "4": 7}, "O": {"2": 19, "3": 27, "4": 4}, "Si": {"4": 20}}, "structure_before_relaxing_made_from_the_r2scan_host": {"lattice_angstrom": [[11.455, 0.449, -0.121], [0.453, 11.034, -0.232], [-0.119, -0.224, 11.105]], "positions_angstrom": {"Hf1": [3.42, 9.98, 8.93], "Hf2": [8.61, 2.33, 2.65], "Hf3": [7.91, 3.06, 6.14], "Hf4": [0.25, 1.92, 4.17], "Hf5": [-0.2, 7.0, 1.95], "Hf6": [10.84, 3.93, 0.81], "Hf7": [9.55, 0.52, 7.88], "Hf8": [0.76, 9.98, 2.59], "Hf9": [3.11, 8.39, 0.63], "Hf10": [9.37, 10.28, 3.95], "Hf11": [5.69, 11.09, 10.83], "Hf12": [2.98, 0.39, 5.94], "Hf13": [1.41, 6.32, 4.52], "Hf14": [5.5, 1.24, 3.21], "Hf15": [6.29, 0.53, 7.94], "Hf16": [3.27, 5.1, 10.76], "Hf17": [2.29, 0.94, 0.86], "Hf18": [9.76, 4.88, 4.41], "Hf19": [0.36, 7.86, 10.0], "Hf20": [6.05, 4.34, 3.21], "N21": [8.46, 10.96, 8.68], "N22": [3.08, 7.4, 5.21], "N23": [2.16, 9.98, 4.39], "N24": [2.19, 0.65, 9.81], "N25": [6.29, 5.25, 1.44], "N26": [8.78, 5.88, 8.66], "N27": [7.44, 10.06, -0.13], "N28": [10.71, 1.06, 9.57], "N29": [4.09, 0.1, 4.29], "N30": [2.78, 10.25, 1.85], "N31": [2.93, 9.82, 6.92], "N32": [2.13, 4.4, 4.07], "N33": [8.01, 3.86, 4.06], "N34": [10.63, 3.36, 5.56], "N35": [4.58, 7.02, 0.16], "N36": [9.26, 3.08, 7.87], "N37": [-0.98, 0.41, 3.71], "N38": [7.49, 3.8, 10.07], "N39": [7.73, 6.61, -0.03], "N40": [6.3, 3.1, 7.65], "O41": [0.54, 2.04, 8.01], "O42": [11.2, 4.92, 7.79], "O43": [0.82, 2.33, 11.0], "O44": [6.53, 8.11, 1.75], "O45": [3.91, 3.89, 6.26], "O46": [6.66, 2.59, 2.12], "O47": [4.42, 1.39, 6.95], "O48": [11.1, 9.52, 8.19], "O49": [9.49, 1.88, 0.83], "O50": [5.96, 2.63, 5.14], "O51": [1.79, 2.24, 2.57], "O52": [4.78, 4.09, 9.86], "O53": [4.21, 9.72, 10.9], "O54": [8.69, 5.34, 6.08], "O55": [2.98, 4.32, 1.33], "O56": [10.85, 6.48, 3.82], "O57": [11.58, 5.56, 1.39], "O58": [7.63, 0.85, 3.7], "O59": [8.05, 1.13, 6.52], "O60": [10.55, 3.53, 2.95], "O61": [0.82, 8.05, 5.99], "O62": [8.17, 8.98, 4.8], "O63": [8.71, 8.35, 9.28], "O64": [10.08, 4.25, 10.18], "O65": [1.64, 4.99, 6.46], "O66": [6.53, 10.06, 6.5], "O67": [4.14, 8.42, 3.0], "O68": [2.09, 8.86, 9.95], "O69": [10.26, 7.17, 10.86], "O70": [8.84, 4.33, 1.4], "O71": [5.84, 1.65, 9.82], "O72": [10.96, 9.1, 3.27], "O73": [1.96, 2.2, 5.59], "O74": [1.64, 7.04, 2.75], "O75": [5.02, 5.92, 3.86], "O76": [0.81, 6.73, 8.41], "O77": [0.7, 11.24, 0.86], "O78": [10.0, 7.54, 6.67], "O79": [10.16, 10.33, -0.39], "O80": [4.31, 3.11, 3.25], "O81": [2.22, 4.58, 9.08], "O82": [7.4, 7.52, 6.89], "O83": [6.23, 10.66, 1.88], "O84": [4.2, 1.37, 1.28], "O85": [5.68, 8.14, 5.05], "O86": [5.38, 10.52, 8.83], "O87": [10.32, 10.22, 5.98], "O88": [8.74, 9.53, 2.18], "O89": [1.95, 6.81, -0.15], "O90": [0.68, 8.61, 1.0], "Si91": [4.51, 7.39, 4.28], "Si92": [2.3, 8.82, 5.71], "Si93": [6.16, 6.86, 0.78], "Si94": [6.97, 8.68, 5.82], "Si95": [10.39, 0.79, 0.0], "Si96": [8.6, 9.83, 9.92], "Si97": [8.82, 6.91, 10.03], "Si98": [7.32, 9.5, 1.47], "Si99": [8.88, 4.2, 9.13], "Si100": [0.72, 1.46, 9.56], "Si101": [10.81, 3.46, 7.26], "Si102": [5.08, 2.83, 6.51], "Si103": [8.71, 6.62, 7.13], "Si104": [3.57, 9.97, 3.29], "Si105": [2.44, 3.81, 5.62], "Si106": [7.65, 4.93, 0.45], "Si107": [1.17, 5.21, 8.08], "Si108": [10.91, 8.87, 6.72], "Si109": [6.04, 3.24, 9.4], "Si110": [2.82, 3.57, 2.73], "Na111": [7.46, 1.8, 0.41]}}, "gap_in_hse06_ev": 4.17, "gap_in_r2scan_ev": 3.25, "levels": [{"charges": "+1/0", "above_valence_edge_in_hse06_ev": 3.19, "below_conduction_edge_in_hse06_ev": 0.98, "above_valence_edge_in_r2scan_ev": 2.54, "notes_on_hse06": ["Here a carrier lies mainly on the film's atoms beyond the defect's first neighbours at charge 0, in a trap that the film has anyway or that the defect made."]}], "states_in_hse06": [{"charge": "+1", "unpaired_electrons": 0, "lowest_of_the_charges_tried_at_fermi_levels": "below 3.19 eV", "formation_energy_in_r2scan_ev": -2.52, "correction_included_in_hse06_ev": 0.25, "bonds_of_the_added_Na": "O at 2.11, O at 2.18, N at 2.27, N at 2.49 Å", "unpaired_electrons_tried_in_either_method": [0], "starts": {"HSE06": 1, "r²SCAN": 7}, "largest_force_ev_per_angstrom": 0.038, "relaxed_positions_of_atoms_that_moved_over_0.15_angstrom": {"N27": [7.49, 10.24, -0.1], "Na111": [7.87, 1.93, -0.35]}}, {"charge": "0", "unpaired_electrons": 1, "carriers": "some trapped elsewhere in the film", "lowest_of_the_charges_tried_at_fermi_levels": "above 3.19 eV", "formation_energy_in_r2scan_ev": 0.02, "bonds_of_the_added_Na": "O at 2.10, O at 2.18, N at 2.28, N at 2.52, O at 2.71 Å", "atoms_with_most_spin": [{"atom": "Hf4", "spin": 0.31, "from_the_added_atom_angstrom": 5.9, "bonds": "O at 2.03, N at 2.06, N at 2.10, O at 2.21, O at 2.26 Å"}, {"atom": "Hf12", "spin": 0.26, "from_the_added_atom_angstrom": 7.2, "bonds": "N at 2.02, O at 2.11, N at 2.12, O at 2.14, N at 2.27 Å"}, {"atom": "N23", "spin": 0.1, "from_the_added_atom_angstrom": 7.7, "bonds": "Si at 1.73, Si at 1.76, Hf at 2.20, Hf at 2.27 Å"}], "unpaired_electrons_tried_in_either_method": [1], "starts": {"HSE06": 2, "r²SCAN": 13}, "largest_force_ev_per_angstrom": 0.035, "relaxed_positions_of_atoms_that_moved_over_0.15_angstrom": {"Hf12": [2.78, 0.39, 5.78], "N23": [2.26, 9.76, 4.35], "N27": [7.5, 10.25, -0.09], "O53": [4.25, 9.6, 10.82], "Na111": [7.84, 1.91, -0.3]}}]}